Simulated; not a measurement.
{"formula": "GaPO3S", "space_group": "P1", "property": "lattice thermal conductivity", "of": {"temperature_K": 300}, "method": {"name": "the phonons' Boltzmann equation with three-phonon, four-phonon and isotope scattering, and wave-like tunnelling between branches, on forces from r²SCAN", "program": "The DFT code, and phono3py 4.13, with our own scripts for the force constants, the four-phonon rates and the isotopes' scattering", "known_error": "In our test of r²SCAN near 300 K on 44 crystals that are bonded in three dimensions, it lay typically 13% above single crystals' measured values and 50% above polycrystals', and one in ten was off by a factor of 2. Our first tests had four-phonon rates from the quartic constants alone. With this record's method, on r²SCAN's or r²SCAN+rVV10's forces from the DFT code, 68 crystals' conductivities near 300 K lay a median of 12% above their measured values, and missed them by a factor of 1.3 on average. Most of those have no molecular ion."}, "notes": ["The crystal is taken as perfectly ordered, and any mixing of its elements on one kind of site, as in a solid solution, would usually lower the conductivity, and greatly if their masses differ widely.", "The conductivity is a mean over directions, for the perfect lattice as it is at 0 K, whether or not that survives to this temperature.", "The force constants were fitted to the forces in 296 randomly displaced supercells, with Born charges found by perturbation theory with r²SCAN.", "The strongest bonds set the cubic forces' share, which says little of a loosely held atom.", "The carriers' medians are weighted by the heat that each mode carries, and that of the free path needn't be the product of the other two. These medians follow whichever modes still carry the heat, so more scattering can raise them.", "Branches are counted from the lowest at each wavevector.", "The phonons' mesh has 2,197 wavevectors, and a listed mode's share of the heat is that of all its equivalent wavevectors together. The modes nearest Γ also stand for the longer waves that the mesh misses, so their shares, and those of the lowest frequencies, depend on the mesh.", "Tunnelling between branches is in the conductivity, and is left out of the shares of the heat and of the medians.", "The grains' walls are taken to scatter every phonon. The values by axis within one grain include tunnelling.", "An element's sites are numbered in the order in which the structure lists them.", "Wavevectors q are in the reciprocal axes of the conventional cell.", "The remaining notes are on the crystal's structure and ground state.", "The gap in r²SCAN is typically 20 to 30% too narrow, by our tests."], "values": {"conductivity_W_per_m_K": 9.5, "conductivity_by_axis_W_per_m_K": {"a": 7.6, "b": 8.8, "c": 10}, "principal_conductivities_W_per_m_K": [7.3, 9.4, 12], "isotopically_pure_conductivity_W_per_m_K": 9.6, "conductivity_in_100_nm_grains_W_per_m_K": 5.8, "conductivity_by_axis_within_one_100_nm_grain_W_per_m_K": {"a": 4.7, "b": 4.9, "c": 6.8}, "frequency_below_which_heat_is_carried_in_100_nm_grains_cm-1": {"50%": 68, "90%": 136}, "percent_of_heat_by_the_lowest_three_branches_in_100_nm_grains": 86, "lattice_thermal_diffusivity_mm2_per_s": 5.6, "isochoric_heat_capacity_MJ_per_m3_K": 1.71, "heat_carriers": {"median_free_path_nm": null, "median_speed_km_per_s": 2.9, "median_lifetime_ps": null, "percent_of_heat_capacity_that_carries_half_the_heat": null}, "frequency_below_which_heat_is_carried_cm-1": {"50%": 53, "90%": 119}, "percent_of_heat_by_frequency_cm-1": {"0 to 20": 10, "20 to 40": 24, "40 to 60": 23, "60 to 80": 18, "80 to 100": 9, "100 to 120": 6, "120 to 140": 4, "140 to 160": 2, "over 160": 4}, "percent_of_heat_by_branch": {"1": 30, "2": 35, "3": 26, "4": 5, "5": 0, "6": 1, "7 to 18": 3}, "modes_that_carry_the_most_heat": [{"branch": 2, "at": "q = (0, 1/13, −1/13)", "equivalent_wavevectors": 2, "frequency_cm-1": 17, "speed_km_per_s": 3.5, "lifetime_ps": null, "percent_of_heat": null}, {"branch": 2, "at": "q = (0, 0, 1/13)", "equivalent_wavevectors": 2, "frequency_cm-1": 17, "speed_km_per_s": 3.6, "lifetime_ps": null, "percent_of_heat": null}, {"branch": 2, "at": "q = (1/13, −1/13, 0)", "equivalent_wavevectors": 2, "frequency_cm-1": 17, "speed_km_per_s": 3.4, "lifetime_ps": null, "percent_of_heat": null}, {"branch": 3, "at": "q = (1/13, −1/13, 0)", "equivalent_wavevectors": 2, "frequency_cm-1": 31, "speed_km_per_s": 5.1, "lifetime_ps": null, "percent_of_heat": null}, {"branch": 1, "at": "q = (1/13, 0, 0)", "equivalent_wavevectors": 2, "frequency_cm-1": 13, "speed_km_per_s": 4.0, "lifetime_ps": null, "percent_of_heat": null}, {"branch": 3, "at": "q = (0, 0, 1/13)", "equivalent_wavevectors": 2, "frequency_cm-1": 28, "speed_km_per_s": 5.1, "lifetime_ps": null, "percent_of_heat": null}, {"branch": 3, "at": "q = (1/13, −1/13, 1/13)", "equivalent_wavevectors": 2, "frequency_cm-1": 24, "speed_km_per_s": 5.1, "lifetime_ps": null, "percent_of_heat": null}, {"branch": 3, "at": "q = (0, 1/13, 0)", "equivalent_wavevectors": 2, "frequency_cm-1": 30, "speed_km_per_s": 4.6, "lifetime_ps": null, "percent_of_heat": null}], "heat_capacity_weighted_anharmonic_linewidth_percent_of_frequency": 1.4, "cubic_forces_at_classical_thermal_displacements_percent_of_harmonic": 14, "four_phonon_percent_of_heat_carrying_phonons_scattering": 10, "tunnelling_percent_of_conductivity": 1}, "structure": {"cell": {"a": 4.85, "b": 5.02, "c": 5.343, "alpha": 113.94, "beta": 92.69, "gamma": 117.66}, "sites": [["Ga", "1a", 0, 0, 0], ["P", "1a", 0.7447, 0.4918, 0.2382], ["O", "1a", 0.4117, 0.2733, 0.2646], ["O", "1a", 0.7332, 0.7451, 0.1532], ["O", "1a", 0.8479, 0.2773, 0.0122], ["S", "1a", 0.1071, 0.7341, 0.6072]], "relaxed_in": "r²SCAN", "starting_structure": "a calculated one from the Open Quantum Materials Database"}, "ground_state": {"method": "r²SCAN", "program": "dft", "energy_above_hull_meV_per_atom": 57, "magnetic_order": "none"}, "notes_on_the_results": {"notes": ["The isotopes' scattering is by Tamura's formula, with each atom's density of modes from our own sum over 55,555 wavevectors, in place of phono3py's widths.", "The four-phonon rates are our own sum of the golden rule. Beside the quartic constants, their amplitude has the cubic ones in second order, which cancel much of the quartic term where stiff bonds swing.", "Resonances, which the three-phonon rates already count, are subtracted from the four-phonon ones, and a rate that then falls below zero is set to zero.", "The direction of the lowest principal value lies 20° from a.", "In a piezoelectric crystal single modes' lifetimes are sensitive to the dynamical quadrupoles, which are left out. So the listed modes have no lifetimes or shares of the heat, and only the speed is given for the carriers.", "The conductivity would be 11% higher without four-phonon scattering, and 1% lower in the relaxation-time approximation.", "Our own correction for the longest sound waves, which phono3py's mesh samples poorly, gives 10% of the conductivity.", "By the fitted force constants, the lowest optical mode at Γ is 98 cm⁻¹, with 67% of its kinetic energy on S and 23% on O (16% on O2); and the lowest mode of the waves that double the cell, at q = (0, 1/2, 1/2), is 29 cm⁻¹, with 39% of its kinetic energy on S, 33% on Ga, 18% on O and 10% on P. Under 40 cm⁻¹ the fit can be off by tens of cm⁻¹, and can hide a weak instability. A mode can be low because its atoms are heavy, so these shares needn't show which atom is held most loosely.", "A separate calculation of its harmonic spectrum, by frozen waves, found no imaginary mode at its own wavevectors."]}, "run_times": {"this_property": ["Drawing of randomly displaced supercells: 2 s on 4 vCPUs (Intel Xeon).", "r²SCAN single point, 300 runs: from 6 s (18 atoms, 12 k-points) to 19 s (30 atoms, 12 k-points) on 4 vCPUs (AMD EPYC), summing to 54 min.", "r²SCAN DFPT permittivity and Born charges with their ground state (6 atoms, 100 k-points, further k-points of its own for the field's response): 7 s on 16 vCPUs (AMD EPYC).", "phono3py and our own script, phonon Boltzmann transport with three-phonon scattering and randomly sampled four-phonon processes, after a fit of force constants to given forces (6 atoms, 2,197 three-phonon q-points): 19 min on 16 vCPUs (Intel Xeon).", "Together these used 8.6 vCPU-hours."]}}